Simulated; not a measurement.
{"formula": "ZnGaAl6", "space_group": "P4/mmm", "property": "plasma frequency and Fermi velocity", "method": {"name": "r²SCAN", "program": "The DFT code and BoltzTraP2 26.3.1", "known_error": "In our tests on 28 metals, its plasma frequencies missed the measured ones by 13% in the median and were mostly too high, most of all in the magnets Fe and FeSn, at 1.7 and 2.6 times the measured."}, "notes": ["BoltzTraP2 interpolated the bands from 2465 irreducible k-points. The sums over the Fermi surface are at 300 K, without spin–orbit coupling. The plasma frequency is Drude's, unscreened. All electrons are taken to have one mean free path λ, which isn't calculated. Correlations that make electrons heavier are left out."], "values": {"plasma_frequency_eV": 11.09, "rms_fermi_velocity_1e5_m_per_s": 15.1, "resistivity_times_mean_free_path_1e-16_ohm_m2": 6.29, "lowest_plasma_frequency_eV": 10.94, "highest_plasma_frequency_eV": 11.17, "resistivity_times_mean_free_path_along_best_axis_1e-16_ohm_m2": 6.18, "resistivity_times_mean_free_path_along_worst_axis_1e-16_ohm_m2": 6.53}, "structure": {"cell": {"a": 3.987, "c": 7.981}, "sites": [["Zn", "1a", 0, 0, 0], ["Ga", "1b", 0, 0, 0.5], ["Al", "1c", 0.5, 0.5, 0], ["Al", "1d", 0.5, 0.5, 0.5], ["Al", "4i", 0, 0.5, 0.2459]], "relaxed_in": "r²SCAN", "starting_structure": "a calculated one from the Alexandria database"}, "ground_state": {"method": "r²SCAN", "program": "dft", "energy_above_hull_meV_per_atom": 47, "magnetic_order": "none"}, "notes_on_the_results": {"notes": ["The plasma frequency is 11.17 eV in the ab plane and 10.94 along c, with a root mean square of 11.09. On their own k-mesh, these sums have 0.33 states per eV and atom at the Fermi level.", "The resistivity times λ is 6.18 × 10⁻¹⁶ Ω m² in the ab plane and 6.53 along c, with a harmonic mean of 6.29."]}, "run_times": {"this_property": ["r²SCAN single point with band energies, 2 runs (8 atoms, 384 k-points): 8 s (bands at 65 k-points) and 11 s (bands at 165 k-points) on 4 vCPUs (AMD EPYC).", "r²SCAN single point with band energies, 8 runs (8 atoms, 384 k-points): from 5 s (bands at 369 k-points) to 14 s (bands at 1,232 k-points) on 16 vCPUs (AMD EPYC), summing to 74 s.", "BoltzTraP2, band interpolation and Boltzmann transport, 5 runs (8 atoms, 8 bands): from 18 s (65 irreducible k-points) to 74 s (2,465 irreducible k-points) on 4 vCPUs (AMD EPYC), summing to 2.8 min.", "Together these used 32 vCPU-minutes."]}}